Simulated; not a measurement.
{"formula": "NaPd(SO4)2", "space_group": "C2/m", "property": "a calculation that gave no result", "of": {"calculation": "magnetocrystalline anisotropy", "settings": {"functional": "r2SCAN", "self-consistent": false}}, "method": {"name": "magnetocrystalline anisotropy, for the crystal as relaxed in r²SCAN", "program": "dft"}, "notes": ["The remaining notes are on the crystal's structure and ground state.", "r²SCAN can choose the wrong magnetic order, or give one to a crystal that really has none."], "caution": "The crystal's structure or ground state is in some doubt; see the notes after the results.", "structure": {"cell": {"a": 8.28, "b": 5.156, "c": 7.108, "beta": 91.53}, "sites": [["Na", "2a", 0, 0, 0], ["Pd", "2c", 0, 0, 0.5], ["S", "4i", 0.361, 0, 0.2842], ["O", "4i", 0.2659, 0, 0.4534], ["O", "4i", 0.274, 0, 0.106], ["O", "8j", 0.0285, 0.2635, 0.7129]], "relaxed_in": "r²SCAN", "starting_structure": "a calculated one from the Alexandria database"}, "ground_state": {"method": "r²SCAN", "program": "dft", "energy_above_hull_meV_per_atom": 2, "magnetic_order": "antiferromagnetic"}, "notes_on_the_results": {"notes": ["The anisotropy is not settled, since second variation couldn't be solved, and self-consistent runs alone aren't made for an order of so low a symmetry. The finest k-mesh has 48 points, with a smearing of 0.05 eV.", "The remaining notes are on the crystal's structure and ground state.", "Without a U, the gap in r²SCAN of a compound with moments on an open d shell can be several times too narrow."]}, "run_times": {"this_calculation": ["r²SCAN single point with force-theorem magnetic anisotropy, stopped by an error (24 atoms, 48 k-points, spin-polarised): 37 s on 16 vCPUs (Intel Xeon).", "r²SCAN single point (24 atoms, 48 k-points, spin-polarised): 21 s on 16 vCPUs (Intel Xeon).", "pymatgen, Ewald sums of magnetic dipoles: 1 s on 4 vCPUs (AMD EPYC).", "Together these used 16 vCPU-minutes."]}}